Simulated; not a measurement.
{"formula": "ZnGa2GeN4", "space_group": "I-42m", "property": "Seebeck coefficient against doping and temperature", "of": {"carriers": "holes"}, "method": {"name": "Boltzmann equation at a constant relaxation time, on HSE06's bands with spin–orbit coupling, as our own script fitted them to its levels and r²SCAN's", "program": "The DFT code and BoltzTraP2 26.3.1"}, "notes": ["BoltzTraP2 interpolated the bands from 187 k-points that symmetry leaves distinct, and misses further points near the edges by about 1 meV.", "Each mass is that of one parabolic band with as many holes and the same conductivity or Seebeck coefficient.", "The values without an axis are for grains of all orientations side by side.", "While one sign of carrier conducts, the coefficient depends on how the relaxation time changes with energy, and not on its length. The second set of values has scattering in proportion to the density of states, which in doped crystals missed measurements by more, nearly always falling short, and sometimes had the wrong sign.", "Doping only moves the Fermi level in the static crystal's bands, which is crude at 10²¹ per cm³. Phonon drag and polarons are left out, and whether the crystal can be so doped or so heated isn't calculated.", "The remaining notes are on the crystal's structure and ground state.", "The gap in r²SCAN is typically 20 to 30% too narrow, by our tests."], "caution": "Some of these results are doubtful; see the notes after them.", "structure": {"cell": {"a": 4.524, "c": 8.867}, "sites": [["Zn", "2a", 0, 0, 0], ["Ga", "4d", 0, 0.5, 0.25], ["Ge", "2b", 0, 0, 0.5], ["N", "8i", 0.234, 0.234, 0.3748]], "relaxed_in": "r²SCAN", "starting_structure": "a calculated one from the Alexandria database"}, "values": {"net_doping_per_cm3": [1e+18, 1e+19, 1e+20, 1e+21], "seebeck_coefficient_microvolt_per_K": {"300 K": [585, 391, 219, 88], "600 K": [714, 516, 323, 151], "900 K": [776, 577, 381, 195]}, "seebeck_coefficient_with_scattering_by_density_of_states_microvolt_per_K": {"300 K": [442, 252, 111, 53], "600 K": [602, 405, 223, 96], "900 K": [684, 486, 294, 131]}, "seebeck_coefficient_by_axis_microvolt_per_K": {"a": {"300 K": [593, 398, 220, 88], "600 K": [715, 518, 324, 150], "900 K": [775, 577, 380, 194]}, "c": {"300 K": [571, 379, 216, 87], "600 K": [712, 515, 322, 151], "900 K": [776, 578, 381, 196]}}, "conductivity_over_relaxation_time_1e18_per_ohm_m_s": {"300 K": [0.031, 0.31, 3.0, 27], "600 K": [0.028, 0.28, 2.8, 27], "900 K": [0.026, 0.26, 2.6, 25]}, "conductivity_over_relaxation_time_by_axis_1e18_per_ohm_m_s": {"a": {"300 K": [0.03, 0.3, 2.9, 27], "600 K": [0.028, 0.28, 2.7, 26], "900 K": [0.026, 0.26, 2.6, 25]}, "c": {"300 K": [0.034, 0.33, 3.0, 28], "600 K": [0.029, 0.29, 2.9, 27], "900 K": [0.027, 0.27, 2.7, 26]}}, "fermi_level_below_the_valence_band_top_eV": {"300 K": [-0.09, -0.03, 0.04, 0.16], "600 K": [-0.27, -0.15, -0.02, 0.14], "900 K": [-0.47, -0.29, -0.11, 0.1]}, "conductivity_mass_in_electron_masses": {"300 K": [0.91, 0.92, 0.95, 1.0], "600 K": [1.0, 1.0, 1.0, 1.1], "900 K": [1.1, 1.1, 1.1, 1.1]}, "seebeck_mass_in_electron_masses": {"300 K": [2.0, 2.1, 2.4, 3.1], "600 K": [2.8, 2.8, 2.8, 3.1], "900 K": [3.0, 3.0, 3.0, 3.1]}, "highest_power_factor_over_relaxation_time_1e10_W_per_m_K2_s": {"300 K": 21, "600 K": 60, "900 K": 95}, "doping_at_that_power_factor_per_cm3": {"300 K": 7e+20, "600 K": 1e+21, "900 K": 1e+21}, "seebeck_coefficient_at_that_power_factor_microvolt_per_K": {"300 K": 104, "600 K": 151, "900 K": 195}, "gap_of_these_bands_eV": 2.99}, "ground_state": {"method": "r²SCAN", "program": "dft", "energy_above_hull_meV_per_atom": 6, "magnetic_order": "none"}, "notes_on_the_results": {"notes": ["The bands are r²SCAN's, corrected by a fit to HSE06's own levels at 46 k-points. Near the edges the fit misses a point that is left out of it by about 2 meV, on average.", "The bands have a gap of 2.99 eV, against a gap of 2.09 eV in r²SCAN with spin–orbit coupling.", "Within 0.3 eV of their top, the valence bands have maxima at Γ (one valley) and at Γ (one valley, shared by 2 bands, 0.08 eV lower).", "The highest power factor is sought among the dopings of 10¹⁷ to 10²¹ per cm³ that give the coefficient the carriers' own sign, and leave the Fermi level within 0.5 eV of the gap. At 600 and 900 K it is still rising at one of those limits."], "on_the_method": {"known_error": "In our only tests with gaps over 1 eV in r²SCAN, on three oxides and TiCoSb, whose gaps reach 2.2 eV, it fell short of all 14 measured coefficients, typically by a third."}}, "run_times": {"this_property": ["r²SCAN+SOC single point with band energies, 3 runs (8 atoms, 5×5×5 k-mesh): from 9 s (bands at 50 k-points) to 15 s (bands at 102 k-points) on 16 vCPUs (AMD EPYC), summing to 33 s.", "r²SCAN+SOC single point with band energies, 2 runs (8 atoms, 5×5×5 k-mesh): 17 s (bands at 12 k-points) and 20 s (bands at 7 k-points) on 4 vCPUs (AMD EPYC).", "Gaussian-process model of a hybrid's correction to the bands, 3 runs: 1 to 2 s each on 4 vCPUs (AMD EPYC), summing to 4 s.", "HSE06+SOC single point with band energies, 2 runs (8 atoms, 75 k-points, light settings): 77 s (bands at 15 k-points) and 81 s (bands at 19 k-points) on 16 vCPUs (AMD EPYC).", "BoltzTraP2, band interpolation and Boltzmann transport (8 atoms, 10 bands, 187 irreducible k-points): 17 s on 4 vCPUs (AMD EPYC).", "BoltzTraP2, band interpolation and search for valleys (8 atoms, 10 bands, 187 irreducible k-points): 19 s on 4 vCPUs (AMD EPYC).", "Together these used 56 vCPU-minutes."]}}